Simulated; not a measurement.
{"material": "amorphous B₄₇N₃₀H₂₃ at 2.021 g/cm³", "family": "covalent amorphous films", "design": {"base": "B", "second": "H", "second_percent": 23, "third": "N", "third_percent": 30, "fourth": null, "fourth_percent": 0, "packing": 71}, "nominal_atomic_percent": {"B": 47.0, "H": 23.0, "N": 30.0}, "method": "One cell of this glass, which learned potentials quenched from the melt and DFT then relaxed. One cell's values scatter about the glass's. Springs hindered gas molecules from forming while it was hot, and where there is Si they also hinder any O from bonding to C or H. The density is an input. So fast a quench leaves far more dangling bonds than a real film has, and the composition may really crystallise or unmix. VASP then calculated the cells in r²SCAN+rVV10 at one k-point, without spin. A cell counts as relaxed if no force is over 0.15 eV/Å. A learned potential proposes how the ions follow a strain or a field, and directions in which it slides are pinned. That can leave one cell's modulus a fifth too high. The moduli are Voigt's averages, an upper bound. Neighbours are counted within 0.4 Å of the sum of their covalent radii but not across four-membered rings, and their means are over the atoms other than hydrogen. The mean bond length averages each kind of bond's median, and leaves out bonds to hydrogen. The formation energy is from the elements' crystals and molecules, whose runs had their own cutoff and k-meshes, with no correction. The electrons' responses are plain r²SCAN's. The spectrum is of independent electrons on a finer mesh, with the empty bands raised by HSE06's shift. The index is at 633 nm, from ε∞ in a finite field, with that spectrum's dispersion. A defect's absorption can pull a cell's index below √ε∞.", "check_against_measurements": {"summary": "Against measurements on deposited films, at their measured densities, this method's mean error, and its root-mean-square error in a change, were: Young's modulus 15% high and 31% (9 cases, and 4 with no value); index 31% high and 76% (10 cases, and 7 with no value); dielectric constant κ 4% low and 23% (13 cases, and 1 with no value). Over amorphous materials of all sorts, they were 1% high and 2% for 50 bond lengths, and 1% high and 13% for 53 coordination numbers. The index did no better than predicting no change. No formation energy or thermal conductivity was compared.", "properties": {"Young's modulus": {"bar": "missed, with an error in a change of 31%, against a bar of 22% and 143% for predicting no change", "least_change_taken_as_resolved": "37%"}, "dielectric constant κ": {"bar": "missed, with an error in a change of 23%, against a bar of 15% and 40% for predicting no change", "least_change_taken_as_resolved": "27%"}, "mean bond length": {"bar": "missed, with an error in a change of 2.7% among films, against a bar of 2% and 22% for predicting no change", "least_change_taken_as_resolved": "4%"}, "mean coordination number": {"bar": "missed, with an error in a change of 13% (15% among films), against a bar of 10% and 69% for predicting no change", "least_change_taken_as_resolved": "17%"}}, "failed": {"refractive index": "an error in a change of 76%, against a bar of 3.5% and 18% for predicting no change"}}, "atoms_in_the_cell": {"B": 56, "H": 27, "N": 35}, "density_g_per_cm3": 2.021, "youngs_modulus_gpa": 164.875, "mean_coordination": 3.714, "mean_bond_length_angstrom": 1.557, "formation_energy_ev_per_atom": -0.562, "pressure_gpa": 0.554, "static_dielectric_constant": 5.731, "refractive_index": 2.091, "bulk_modulus_gpa": 120.02, "shear_modulus_gpa": 64.858, "electronic_dielectric_constant": 4.148, "hse06_gap_between_levels_at_gamma_ev": 2.482, "failures": [], "structure_from_the_learned_potential": {"cubic_cell_side_angstrom": 9.735, "positions_angstrom": {"B": [[3.775, 1.306, 0.914], [3.891, 9.054, 2.485], [4.683, 2.43, 6.048], [8.448, 2.541, 2.108], [4.748, 0.717, 6.182], [9.558, 2.026, 8.152], [1.923, 6.697, 4.892], [4.475, 2.074, 3.412], [8.861, 9.385, 7.539], [2.788, 3.663, 4.587], [2.812, 8.686, 0.326], [6.074, 1.29, 4.024], [7.689, 5.527, 0.857], [6.733, 8.527, 8.615], [6.35, 5.851, 2.849], [6.157, 5.899, 5.187], [5.522, 4.417, 6.976], [1.337, 5.174, 5.063], [8.316, 2.99, 0.515], [3.279, 1.509, 5.627], [0.408, 4.64, 8.305], [5.579, 8.448, 7.416], [9.667, 6.996, 7.431], [6.847, 4.134, 8.919], [0.308, 1.789, 2.011], [7.878, 5.438, 6.998], [0.127, 5.994, 3.635], [8.201, 5.924, 3.05], [5.616, 6.885, 0.349], [4.716, 2.839, 8.706], [3.033, 8.735, 5.545], [1.488, 3.031, 6.662], [4.059, 6.403, 6.359], [0.3, 0.221, 2.63], [1.316, 0.578, 6.708], [8.085, 3.208, 3.578], [2.032, 8.491, 7.754], [0.932, 4.473, 3.387], [8.971, 2.125, 4.558], [5.112, 4.771, 0.741], [8.94, 0.432, 3.907], [1.244, 6.693, 9.582], [3.461, 6.653, 1.325], [4.28, 7.06, 3.921], [8.035, 0.671, 9.533], [8.518, 0.8, 2.192], [4.55, 0.272, 3.704], [7.702, 7.714, 6.162], [2.451, 4.423, 0.158], [2.99, 3.914, 1.995], [0.685, 1.48, 3.703], [6.908, 8.827, 1.318], [7.643, 1.571, 3.477], [7.21, 4.594, 3.717], [3.945, 0.371, 8.441], [0.009, 3.076, 3.227]], "H": [[0.706, 5.427, 2.534], [5.017, 7.486, 6.876], [2.694, 1.953, 2.417], [1.766, 1.385, 4.164], [6.948, 8.591, 5.775], [6.764, 1.618, 6.034], [8.501, 5.412, 1.91], [6.693, 4.659, 4.842], [2.896, 3.545, 9.223], [4.532, 7.202, 0.869], [8.693, 9.265, 4.633], [2.55, 7.55, 2.936], [7.835, 7.063, 2.87], [0.887, 9.045, 2.163], [5.748, 9.626, 3.905], [1.867, 6.543, 7.633], [8.946, 2.307, 5.732], [0.702, 8.151, 3.732], [1.964, 3.697, 1.22], [3.411, 6.266, 7.345], [8.081, 6.518, 0.355], [0.2, 7.072, 0.317], [5.531, 2.657, 3.287], [6.607, 8.508, 2.422], [0.986, 1.957, 1.044], [5.271, 6.375, 9.045], [6.13, 4.44, 3.085]], "N": [[0.097, 0.712, 7.455], [5.568, 6.535, 3.926], [8.901, 8.058, 6.875], [2.42, 7.324, 0.579], [3.562, 7.516, 2.699], [2.822, 9.177, 8.71], [5.888, 1.536, 5.522], [7.968, 4.297, 0.068], [1.323, 5.179, 9.303], [5.033, 5.401, 6.044], [6.364, 8.134, 0.195], [4.766, 3.218, 7.31], [5.512, 3.77, 9.549], [4.145, 1.567, 9.279], [3.661, 5.071, 1.117], [0.544, 3.228, 7.763], [3.46, 9.613, 1.27], [1.922, 4.022, 5.716], [1.938, 8.997, 6.401], [6.874, 4.503, 7.537], [1.271, 7.271, 8.061], [2.466, 4.268, 3.344], [2.07, 1.718, 6.43], [9.247, 5.614, 7.521], [8.6, 1.968, 9.23], [4.893, 9.721, 7.421], [3.586, 2.35, 2.063], [3.826, 2.659, 4.744], [7.774, 9.516, 8.442], [3.393, 7.281, 5.183], [7.741, 0.196, 1.1], [3.801, 0.141, 5.069], [0.95, 7.207, 4.011], [7.35, 6.358, 5.989], [6.156, 5.746, 1.312]]}}, "structure_relaxed_by_dft": {"cubic_cell_side_angstrom": 9.735, "positions_angstrom": {"B": [[3.739, 1.331, 0.93], [3.912, 9.091, 2.496], [4.704, 2.405, 6.046], [8.483, 2.547, 2.083], [4.758, 0.701, 6.188], [9.547, 2.022, 8.158], [1.923, 6.705, 4.889], [4.485, 2.102, 3.405], [8.851, 9.38, 7.536], [2.812, 3.663, 4.627], [2.773, 8.701, 0.37], [6.078, 1.277, 4.006], [7.681, 5.535, 0.849], [6.671, 8.56, 8.582], [6.367, 5.874, 2.845], [6.16, 5.891, 5.195], [5.527, 4.403, 6.989], [1.401, 5.156, 5.075], [8.307, 3.009, 0.509], [3.285, 1.5, 5.634], [0.399, 4.622, 8.338], [5.535, 8.482, 7.37], [9.664, 6.971, 7.472], [6.841, 4.11, 8.891], [0.333, 1.766, 1.973], [7.892, 5.402, 6.989], [0.108, 6.006, 3.637], [8.197, 5.905, 3.047], [5.609, 6.888, 0.332], [4.687, 2.848, 8.702], [3.053, 8.74, 5.574], [1.516, 3.019, 6.707], [3.979, 6.311, 6.308], [0.312, 0.204, 2.594], [1.344, 0.574, 6.751], [8.121, 3.207, 3.569], [2.004, 8.482, 7.798], [0.944, 4.467, 3.384], [8.989, 2.112, 4.541], [5.106, 4.767, 0.743], [8.948, 0.426, 3.872], [1.212, 6.699, 9.634], [3.45, 6.663, 1.342], [4.292, 7.072, 3.936], [7.977, 0.695, 9.487], [8.54, 0.784, 2.145], [4.585, 0.292, 3.711], [7.765, 7.684, 6.111], [2.441, 4.439, 0.203], [2.996, 3.925, 2.033], [0.713, 1.444, 3.676], [6.897, 8.828, 1.285], [7.648, 1.579, 3.448], [7.204, 4.577, 3.709], [3.872, 0.402, 8.469], [0.049, 3.057, 3.208]], "H": [[0.72, 5.438, 2.547], [5.256, 7.726, 6.49], [2.671, 1.965, 2.455], [1.78, 1.378, 4.172], [7.092, 8.556, 5.623], [6.784, 1.605, 6.039], [8.501, 5.381, 1.906], [6.657, 4.622, 4.832], [2.876, 3.553, 9.277], [4.512, 7.208, 0.86], [8.718, 9.246, 4.59], [2.576, 7.591, 2.937], [7.764, 7.024, 2.812], [0.894, 8.987, 2.184], [5.779, 9.619, 3.845], [1.871, 6.533, 7.722], [8.964, 2.274, 5.721], [0.669, 8.154, 3.764], [1.946, 3.708, 1.293], [3.416, 6.295, 7.354], [8.09, 6.542, 0.379], [0.168, 7.07, 0.38], [5.527, 2.719, 3.264], [6.637, 8.464, 2.391], [1.028, 1.959, 1.011], [5.247, 6.377, 9.024], [6.129, 4.421, 3.07]], "N": [[0.12, 0.689, 7.499], [5.572, 6.534, 3.937], [8.915, 8.036, 6.903], [2.383, 7.335, 0.64], [3.59, 7.547, 2.723], [2.77, 9.187, 8.758], [5.907, 1.505, 5.528], [7.945, 4.319, 0.052], [1.311, 5.175, 9.35], [5.03, 5.412, 6.078], [6.319, 8.146, 0.162], [4.759, 3.202, 7.296], [5.493, 3.782, 9.533], [4.079, 1.603, 9.297], [3.658, 5.084, 1.133], [0.564, 3.215, 7.794], [3.451, 9.637, 1.294], [1.917, 4.001, 5.734], [1.965, 8.974, 6.435], [6.889, 4.453, 7.5], [1.254, 7.259, 8.119], [2.499, 4.312, 3.391], [2.114, 1.709, 6.482], [9.249, 5.59, 7.537], [8.533, 1.995, 9.185], [4.79, 9.72, 7.446], [3.568, 2.363, 2.101], [3.834, 2.648, 4.75], [7.717, 9.544, 8.382], [3.393, 7.257, 5.193], [7.708, 0.205, 1.064], [3.805, 0.139, 5.052], [0.906, 7.207, 4.065], [7.378, 6.328, 5.972], [6.143, 5.751, 1.304]]}}, "run_times": ["melt and quenches on learned NEPs in LAMMPS, and an anneal on PET-MAD-S 1.6, 6 runs (118 to 120 atoms): 6,393 to 8,726 s each on 4 vCPUs (AMD EPYC).", "r²SCAN+rVV10 relaxation in VASP, 6 runs (118 to 120 atoms): 464 to 936 s each on 16 vCPUs (AMD EPYC, Intel Xeon).", "r²SCAN response to a field in VASP, 4 runs (118 to 120 atoms): 754 to 1,521 s each on 16 vCPUs (AMD EPYC, Intel Xeon).", "r²SCAN+rVV10 force constants in VASP, 4 runs (118 to 120 atoms): 390 to 801 s each on 16 vCPUs (AMD EPYC, Intel Xeon).", "r²SCAN+rVV10 elastic constants in VASP, 6 runs (118 to 120 atoms): 579 to 1,251 s each on 16 vCPUs (AMD EPYC, Intel Xeon).", "HSE06 levels in VASP, 4 runs (118 to 120 atoms): 62 to 80 s each on 16 vCPUs (AMD EPYC).", "r²SCAN optical spectrum in VASP, 4 runs (118 to 120 atoms): 195 to 422 s each on 16 vCPUs (AMD EPYC, Intel Xeon).", "r²SCAN response to a field in VASP (again, by damped steps, as the Born charges had missed their sum rule) (120 atoms): 2,111 s on 16 vCPUs (Intel Xeon)."]}